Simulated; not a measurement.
{"formula": "Ba2CaCu3O6", "space_group": "P4/mmm", "property": "altermagnetism and spin splitting", "method": {"name": "r²SCAN+U (U = 3 eV on Cu)", "program": "dft", "known_error": "Its classing of a given order agreed with a second analysis for all 137 antiferromagnets in our tests, so it is as sure as the calculated order and structure."}, "notes": ["These values belong to the calculated collinear order, which may well not be the real one, and another order would have others.", "The remaining notes are on the crystal's structure and ground state.", "r²SCAN+U can choose the wrong magnetic order, or give one to a crystal that really has none."], "caution": "The crystal's structure or ground state is in some doubt; see the notes after the results.", "structure": {"cell": {"a": 3.838, "c": 12.098}, "sites": [["Ba", "2g", 0, 0, 0.2951], ["Ca", "1a", 0, 0, 0], ["Cu", "1d", 0.5, 0.5, 0.5], ["Cu", "2h", 0.5, 0.5, 0.1297], ["O", "2h", 0.5, 0.5, 0.3537], ["O", "4i", 0, 0.5, 0.1279]], "relaxed_in": "r²SCAN+U (U = 3 eV on Cu)", "starting_structure": "a calculated one, made by putting other elements into a structure from the Materials Project or the Crystallography Open Database and relaxing it with the learned potential PET-OMat"}, "values": {"is_altermagnet": false, "largest_spin_moment_within_a_sphere_μB": 0.45}, "ground_state": {"method": "r²SCAN+U", "program": "dft", "energy_above_hull_meV_per_atom": 48, "magnetic_order": "antiferromagnetic", "kind_of_order_is_decided_in_this_method": false}, "notes_on_the_results": {"notes": ["In the calculated order, spins are opposed in all of the Cu2–Cu2 pairs at 3.14 Å and in all at 3.84 Å. An element's sites are numbered as they come in the structure. The real crystal's pattern can be another.", "It isn't an altermagnet, since a translation takes one spin's atoms to the other's, which makes the two spins' bands the same at every k-point. None of the orders that were searched is one.", "The remaining notes are on the crystal's structure and ground state.", "The magnetic order is undecided, since the lowest states are too close to rank with confidence.", "The ground state's Fermi level lies about 0.4 eV below a gap of about 0.6 eV, with 2 holes between them for every 24 atoms.", "The crystal comes out as a metal with its U, which suits insulators: a U favours moments, and an order of charges or orbitals that would open a gap can be missed."]}}